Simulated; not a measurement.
{"title": "Selective deposition: a molecule's loss from a full layer of pyridine on bare Cu(111), by H₂ [hydrogen]", "notation": "A star marks what is bound to the surface. Where an atom or a bond is called the face's, it may be the layer's.", "scope": "Only a few sorts of loss were searched, and “the by-product” is whatever leaves the layer. The co-reactant has to react within the layer. Any that splits elsewhere on the metal and diffuses in is left out. No other isomer of what leaves was searched.", "series": [{"series": "Selective deposition: a molecule's loss from a layer of pyridine on each surface, by H₂ [hydrogen]", "what_changes": "the surface"}, {"series": "Selective deposition: a molecule's loss from a layer of each inhibitor on bare Cu(111), by H₂ [hydrogen]", "what_changes": "the inhibitor"}, {"series": "Selective deposition: a molecule's loss from a layer of pyridine on bare Cu(111), by each co-reactant", "what_changes": "the co-reactant"}], "method": {"slab": "The slab was cut from the bulk crystal, with 4 atomic layers. The lowest 2 are held at the bulk's places. Its pattern was then repeated in a wider cell. It carries a layer of C₅H₄N from pyridine, held by N–Cu and C–Cu bonds (pyridine → C₅H₄N* + ½ H₂), with 7 in the cell, or 4.7 per nm². Learned potentials proposed that packing, and it's full by our own criterion. For each sort of loss up to three molecules were tried, from the half that the potential finds better held (or the nearest pairs, for a disulfide), and the easiest is given. A weaker one may go sooner, and the last ones later. For this record DFT relaxed all but the 54 held atoms of the slab's 178 (Cu₁₀₈C₃₅H₂₈N₇), in a periodic cell of 13.08 by 13.08 Å at 120° (1.48 nm²) that is 27.5 Å high.", "dft": "Plane-wave PAW DFT, with a cutoff of 510 eV (around which the plane waves fade out), a 2×2 mesh of k-points shifted from Γ by 0.5 and 0.5 of a step, Gaussian smearing of 0.2 eV and a dipole correction. Each gas is one molecule in a box, at the same cutoff. Structures were converged on r²SCAN+rVV10's own forces, to 0.03 eV/Å unless a doubt says otherwise, by our optimiser, in which a learned potential only chooses the next point. Each energy is then a single point with a search for lower electronic states, magnetic ones included. The values in optB88-vdW, rev-vdW-DF2 and RPBE are such single points on r²SCAN+rVV10's structures, and not those methods' own minima or saddles. RPBE has no dispersion term, so can put a state that dispersion binds, as it does a large adsorbed molecule, far too high.", "search_for_poses": "The bound state is the lowest unreacted one that the searches for reactions met, so only places near the reacting sites were tried.", "search_for_reactions": "The sorts of reaction were chosen by rule, from the molecule's groups and the face's sites. Each was searched with the potential PET-MAD (PET-MAD-S 1.6, learned from r²SCAN without spin), with D3(BJ) added, from many docked starts at a few sites of each kind, by climbing from half-made bonds and by driving them. DFT followed the likeliest paths of the likeliest sorts, going by their tops and by how firmly their products are held. A product is its own path's, and a lower one may lie at another site. A saddle has a negative curvature in DFT, and was followed down on both sides. No barrier was searched for between the gas, the bound state and a path's own start. A lower path, or another reaction altogether, may exist.", "warnings": "The optimiser's points go through the program's interface for dynamics, which can warn of a trajectory's energy whenever the search jumps to an unrelated structure. A real change of electronic state at a given structure shows against its single point, and is then listed as a doubt.", "states": "All of these are r²SCAN+rVV10's, unless a key names another method. An atom's number is its place in the cell, and a bonded neighbour is any atom within about 1.3 times the sum of the covalent radii, which at a saddle can be a mere contact. Energies count from the surface before the step, with any arriving gas far away. An imaginary wavenumber is from DFT's curvature along a direction that the optimiser's model gave, so its size is a lower limit. Where a molecule has no bound empty level, its LUMO is a state of its box. The dipole is the whole cell's, and is positive where its positive end is on top. Lists of vibrations hold the other atoms still, and so can give a smaller imaginary one. Positions are those of the molecule and the atoms that hold it, with the vacuum along +z."}, "known_errors": ["This method's transition states missed our check against measurements: r²SCAN+rVV10 put 18 of 19, mostly of small molecules on silicon and metals, lower against the gas than experiments do, and was off by 0.38 eV on average (76% of their mean size, or 3.7 decades in a rate at 250 °C), and rev-vdW-DF2 by 0.30 eV (59%). A second check judged r²SCAN+rVV10's mean errors by pass marks that we fixed beforehand. Its measurements are mostly of small molecules, and its desorptions mostly of weakly bound ones, near 200 K. The 55 free-energy barriers to desorption from metals were 22% off, mostly too high, which passes, but is no better than guessing one value for all (rev-vdW-DF2 was 30% off, mostly too low, and misses). Without Au and Ag r²SCAN+rVV10's error is 32%, which would miss. The 31 on bare oxides and graphite were 18% off, which passes (rev-vdW-DF2 was 29% off, and misses). The 20 prefactors of desorption were 1.5 decades off, mostly too high, which only just passes, but is no better than guessing one value for all. The 16 free-energy barriers to a first reaction on metals were 26% off, mostly too low, which misses (rev-vdW-DF2 was 26% off, mostly too low, and misses). The 14 free-energy barriers to a layer's decomposition on metals were 51% off, mostly too high, which misses, and is no better than guessing one value for all (rev-vdW-DF2 was 50% off, and misses). The worst was four times too high, in a perfect layer that left its fragments no free site, and 3 more layers gave no value. The 10 chances that a precursor reacts at a collision were 4.2 decades off, too high in 8, which misses, and is no better than guessing one value for all (rev-vdW-DF2 was 4.0 decades off, too high in 8, and misses). About half of those references are our estimates from the dose that saturates a face, whereas the calculation is for its best site. The 12 chances that H₂ or CH₄ reacts at a collision with a metal were 1.6 decades off, too high in 12, which passes (rev-vdW-DF2 was 1.0 decades off, too high in 10, and passes). The 43 full layers' densities were 27% off, which misses. On metals the outcome was right for 42 of 43 molecules that react on heating, and 18 of 27 that leave whole, which misses. Another 5 of its slowest cases hadn't ended. No rate was checked for a precursor of Mo, Ru or Hf, on a native oxide, or for any precursor on a layer.", "Outside the rates, energies are electronic ones, extrapolated to no smearing, with no zero-point, thermal or entropy terms and no spin–orbit coupling. They hold for this slab and coverage, and the slab's size wasn't varied for this case.", "The layer is one small, perfect patch, and its neighbours' rearranging adds noise to every energy. A molecule beside a gap, a step or an earlier loss may go much sooner. One that has made further bonds to the face or to its neighbours, which this layer leaves out, may go much later.", "These are calculated steps on ideal slabs, and no forecast of whether or where a film grows, even where the methods agree. A rule that we built on such steps called 22 of 50 published cases of selective deposition rightly (44%), where always saying “no selectivity” gets 25."], "reactions": [{"sort": "the group's replacement by the co-reactant", "equation": "C₅H₄N* + H₂ → pyridine + H*", "reacting_bonds": {"where_the_path's_search_began": "at a Cu atom bonded to nine Cu, for the third molecule that was tried", "bonds_to_form": ["H180–C171"], "bonds_to_break": ["H179–H180"], "pairs_that_the_search_drew_together": ["H179–Cu91"], "bonds_free_to_break_or_stay": ["C171–Cu86", "C171–Cu87", "N172–Cu84"]}, "outcome": "Two saddles were found on the path.", "values": [{"quantity": "energy of the highest saddle, from the reactants apart", "eV": {"r²SCAN+rVV10": 0.7, "optB88-vdW": 0.93, "rev-vdW-DF2": 0.84, "RPBE": 1.18}, "agreement": "The slab's 3 methods with dispersion agree on the sign, and span 0.23 eV, or 33% of r²SCAN+rVV10's value. RPBE, without dispersion, has the same sign as r²SCAN+rVV10."}, {"quantity": "largest rise to a saddle on the path itself, between the two states that give it in r²SCAN+rVV10", "definition": "The energy of saddle 1 less that of the path's start. It's the path's largest rise from a minimum to a later saddle. That minimum lies above the reactants apart, so the rise from the gas is larger.", "eV": {"r²SCAN+rVV10": 0.57, "optB88-vdW": 0.8, "rev-vdW-DF2": 0.68, "RPBE": 0.66}, "agreement": "The slab's 3 methods with dispersion span 0.23 eV, or 40% of r²SCAN+rVV10's value."}, {"quantity": "reaction energy with all the products on the surface, from the reactants apart", "eV": {"r²SCAN+rVV10": -0.71, "optB88-vdW": -0.7, "rev-vdW-DF2": -0.66, "RPBE": -0.68}, "agreement": "The slab's 3 methods with dispersion agree on the sign, and span 0.05 eV, or 7% of r²SCAN+rVV10's value. RPBE, without dispersion, has the same sign as r²SCAN+rVV10."}, {"quantity": "reaction energy with the by-product in the gas, from the reactants apart", "eV": {"r²SCAN+rVV10": -0.02, "optB88-vdW": 0.01, "rev-vdW-DF2": -0.15, "RPBE": -1.89}, "agreement": "The slab's 3 methods with dispersion lie on both sides of zero, and span 0.16 eV."}, {"quantity": "desorption energy of the by-product, which includes the surface's relaxation afterwards, with no barrier searched for", "eV": {"r²SCAN+rVV10": 0.69, "optB88-vdW": 0.71, "rev-vdW-DF2": 0.51, "RPBE": -1.21}, "agreement": "The slab's 3 methods with dispersion agree on the sign, and span 0.20 eV, or 29% of r²SCAN+rVV10's value. RPBE, without dispersion, has the opposite sign to r²SCAN+rVV10."}], "notes": ["Where two minima follow each other on the path, the saddle between them wasn't located. They can differ in conformation or in bonding."], "states": [{"state": "the path's start", "is": "a minimum", "energy_eV": 0.13, "lengths_Å": {"H180–C171": 3.77, "H179–H180": 0.75, "H179–Cu91": 3.1, "C171–Cu86": 2.14, "C171–Cu87": 2.02, "N172–Cu84": 1.99}, "bonded_neighbours_Å": {"Cu84": "N172 1.99, 9 Cu at 2.43 to 2.67", "Cu86": "C171 2.14, 9 Cu at 2.41 to 2.62", "Cu87": "C171 2.02, 9 Cu at 2.41 to 2.69", "Cu91": "9 Cu at 2.43 to 2.58", "C171": "N172 1.37, C170 1.40, Cu87 2.02, Cu86 2.14", "N172": "C173 1.33, C171 1.37, Cu84 1.99", "H179": "H180 0.75", "H180": "H179 0.75"}, "bader_charges_e": {"Cu84": 0.19, "Cu86": 0.15, "Cu87": 0.14, "Cu91": 0.01, "C171": 0.21, "N172": -1.29, "H179": 0.0, "H180": -0.03, "sum over the atoms from the gas": -0.03}, "work_function_eV": 2.27, "dipole_e_Å": 2.18}, {"state": "saddle 1", "is": "a saddle", "energy_eV": 0.7, "lengths_Å": {"H180–C171": 2.69, "H179–H180": 0.98, "H179–Cu91": 1.88, "C171–Cu86": 2.24, "C171–Cu87": 2.01, "N172–Cu84": 1.99}, "angles_deg": {"H179–H180–C171": 144, "Cu86–C171–H180": 50, "Cu87–C171–H180": 85}, "imaginary_wavenumber_per_cm": 657, "bonded_neighbours_Å": {"Cu84": "N172 1.99, 9 Cu at 2.42 to 2.68", "Cu86": "C171 2.24, 9 Cu at 2.41 to 2.59", "Cu87": "C171 2.01, 9 Cu at 2.41 to 2.68", "Cu91": "H180 1.82, 9 Cu at 2.42 to 2.58", "C171": "N172 1.37, C170 1.41, Cu87 2.01, Cu86 2.24", "N172": "C173 1.33, C171 1.37, Cu84 1.99", "H179": "H180 0.98, Cu90 1.77", "H180": "H179 0.98, Cu90 1.73, Cu91 1.82"}, "bader_charges_e": {"Cu84": 0.2, "Cu86": 0.15, "Cu87": 0.14, "Cu91": 0.11, "C171": 0.22, "N172": -1.29, "H179": -0.1, "H180": -0.09}, "work_function_eV": 2.29, "dipole_e_Å": 2.17, "other_bonds_since_the_reactants": "Cu90–H179 and Cu90–H180 formed"}, {"state": "intermediate 1", "is": "a minimum", "energy_eV": 0.16, "lengths_Å": {"H180–C171": 2.64, "H179–H180": 1.93, "H179–Cu91": 1.84, "C171–Cu86": 2.67, "C171–Cu87": 1.95, "N172–Cu84": 2.02}, "other_bonds_since_the_reactants": "Cu86–H180, Cu90–H179, Cu90–H180, Cu91–H180 and Cu95–H179 formed"}, {"state": "intermediate 2", "is": "a minimum", "energy_eV": 0.09, "lengths_Å": {"H180–C171": 2.25, "H179–H180": 2.42, "H179–Cu91": 1.73, "C171–Cu86": 3.13, "C171–Cu87": 1.96, "N172–Cu84": 2.01}, "bonded_neighbours_Å": {"Cu84": "N172 2.01, 9 Cu at 2.42 to 2.64", "Cu86": "H180 1.69, 9 Cu at 2.38 to 2.57", "Cu87": "H180 1.73, C171 1.96, 9 Cu at 2.50 to 2.64", "Cu91": "H180 1.62, H179 1.73, 9 Cu at 2.46 to 2.63", "C171": "N172 1.36, C170 1.40, Cu87 1.96", "N172": "C173 1.34, C171 1.36, Cu84 2.01", "H179": "Cu95 1.68, Cu91 1.73, Cu90 1.75", "H180": "Cu91 1.62, Cu86 1.69, Cu87 1.73"}, "bader_charges_e": {"Cu84": 0.2, "Cu86": 0.1, "Cu87": 0.2, "Cu91": 0.18, "C171": 0.32, "N172": -1.32, "H179": -0.31, "H180": -0.26}, "work_function_eV": 2.35, "dipole_e_Å": 2.13, "other_bonds_since_the_reactants": "Cu86–H180, Cu87–H180, Cu90–H179, Cu91–H180 and Cu95–H179 formed"}, {"state": "saddle 2", "is": "a saddle", "energy_eV": 0.37, "lengths_Å": {"H180–C171": 1.54, "H179–H180": 2.7, "H179–Cu91": 1.71, "C171–Cu86": 2.96, "C171–Cu87": 2.01, "N172–Cu84": 2.02}, "angles_deg": {"H179–H180–C171": 139, "Cu86–C171–H180": 29, "Cu87–C171–H180": 54}, "imaginary_wavenumber_per_cm": 866, "bonded_neighbours_Å": {"Cu84": "N172 2.02, 9 Cu at 2.44 to 2.67", "Cu86": "H180 1.78, 9 Cu at 2.38 to 2.57", "Cu87": "H180 1.65, C171 2.01, 9 Cu at 2.45 to 2.67", "Cu91": "H179 1.71, 9 Cu at 2.44 to 2.66", "C171": "N172 1.36, C170 1.40, Cu87 2.01", "N172": "C173 1.34, C171 1.36, Cu84 2.02", "H179": "Cu95 1.71, Cu91 1.71, Cu90 1.75", "H180": "Cu87 1.65, Cu86 1.78"}, "bader_charges_e": {"Cu84": 0.18, "Cu86": 0.06, "Cu87": 0.16, "Cu91": 0.14, "C171": 0.32, "N172": -1.29, "H179": -0.32, "H180": -0.1}, "work_function_eV": 2.33, "dipole_e_Å": 2.14, "other_bonds_since_the_reactants": "Cu90–H179 and Cu95–H179 formed"}, {"state": "the path's end", "is": "a minimum", "energy_eV": -0.71, "lengths_Å": {"H180–C171": 1.09, "H179–H180": 3.51, "H179–Cu91": 1.72, "C171–Cu86": 3.5, "C171–Cu87": 3.22, "N172–Cu84": 2.12}, "bonded_neighbours_Å": {"Cu84": "N172 2.12, 9 Cu at 2.47 to 2.68", "Cu86": "9 Cu at 2.39 to 2.51", "Cu87": "9 Cu at 2.41 to 2.61", "Cu91": "H179 1.72, 9 Cu at 2.45 to 2.57", "C171": "H180 1.09, N172 1.34, C170 1.38", "N172": "C173 1.34, C171 1.34, Cu84 2.12", "H179": "Cu91 1.72, Cu95 1.73, Cu90 1.73", "H180": "C171 1.09"}, "bader_charges_e": {"Cu84": 0.17, "Cu86": -0.02, "Cu87": -0.04, "Cu91": 0.09, "C171": 0.53, "N172": -1.27, "H179": -0.32, "H180": 0.06}, "work_function_eV": 2.19, "dipole_e_Å": 2.25, "other_bonds_since_the_reactants": "Cu90–H179 and Cu95–H179 formed, and Cu99–C121 parted"}, {"state": "the surface after the step", "is": "a minimum", "lengths_Å": {"H179–Cu91": 1.73}, "bonded_neighbours_Å": {"Cu84": "9 Cu at 2.45 to 2.53", "Cu86": "9 Cu at 2.43 to 2.52", "Cu87": "9 Cu at 2.43 to 2.57", "Cu91": "H179 1.73, 9 Cu at 2.45 to 2.55", "H179": "Cu95 1.72, Cu91 1.73, Cu90 1.74"}, "bader_charges_e": {"Cu84": -0.05, "Cu86": -0.01, "Cu87": -0.02, "Cu91": 0.09, "H179": -0.32}, "work_function_eV": 2.44, "dipole_e_Å": 2.05, "other_bonds_since_the_reactants": "Cu90–H179 and Cu95–H179 formed"}, {"state": "the leaving gas", "is": "a molecule of C₅H₅N", "lengths_Å": {"H180–C171": 1.09}, "bonded_neighbours_Å": {"C171": "H180 1.09, N172 1.33, C170 1.39", "N172": "C171 1.33, C173 1.33", "H180": "C171 1.09"}, "bader_charges_e": {"C171": 0.58, "N172": -1.24, "H180": 0.03}, "homo_lumo_gap_eV": {"r²SCAN+rVV10": 4.56}}], "vibrations_at_its_top": {"method": "r²SCAN+rVV10, harmonic, with imaginary wavenumbers written as negative", "moving_atoms": "C5H6N", "zero_point_energy_less_the_reactants_eV": -0.0, "wavenumbers_per_cm": [3174, 3171, 3152, 3131, 1623, 1574, 1558, 1447, 1421, 1291, 1248, 1162, 1100, 1094, 1066, 1047, 993, 990, 965, 887, 840, 750, 716, 672, 642, 441, 404, 387, 351, 210, 186, 149, 120, 113, 84, -656]}, "positions_Å": {"saddle 1": "Cu84 0.68 3.90 12.23; Cu86 0.77 1.32 12.22; Cu87 2.91 2.42 12.17; Cu90 0.73 -1.25 12.12; Cu91 2.91 -0.06 12.03; C169 1.98 1.99 16.30; C170 2.30 1.57 15.02; C171 1.89 2.30 13.89; N172 1.17 3.44 14.10; C173 0.88 3.87 15.33; C174 1.25 3.16 16.46; H175 2.30 1.41 17.16; H176 2.89 0.67 14.88; H177 0.35 4.81 15.40; H178 0.99 3.54 17.45; H179 2.06 -1.18 13.29; H180 1.61 -0.31 13.28", "the surface after the step": "Cu84 0.74 3.79 12.11; Cu86 0.73 1.34 12.07; Cu87 2.88 2.48 12.08; Cu90 0.74 -1.17 12.24; Cu91 2.87 0.02 12.13; Cu95 2.84 -2.49 12.11; H179 2.23 -1.23 13.12"}}], "rates": {"about": "Rates are by transition-state theory, from each named method's energies on r²SCAN+rVV10's structures, with a value for each temperature. The spread is the range of the methods' logarithms. rev-vdW-DF2 and optB88-vdW are close kin, so their agreement shows little. Gases are ideal, with their translation, rigid rotation, symmetry number and spin. Calculated vibrations are r²SCAN+rVV10's harmonic ones, of the whole molecule and of the surface's light atoms that it engages. A small imaginary one counts as real, and any under 50 cm⁻¹ is raised to that. Every site is taken to cover 0.2 nm², to match the calculated one, to ignore its neighbours and to trap each molecule that strikes it while it's empty. Desorption follows from that by detailed balance. “At once” marks a constant over kT/h, about 10¹³ s⁻¹, where this theory fails and no spread is given. A reaction's rate is how fast an unreacted site is converted for good, if that were its only reaction. A layer's group that leaves as a molecule counts as lost only once it's in the gas. The rate includes the wait for a molecule, so it can't exceed the collisions, and methods that all reach that limit may still differ on the barrier. Tunnelling, other conformers and a weakly bound molecule's free gliding are left out, so the spread isn't the whole error. These are single steps on an ideal face, and not rates of growth.", "celsius": [150, 250, 350, 450], "gas_pressure_Pa": 10, "log10_collisions_with_a_site_per_second": [5.3, 5.2, 5.2, 5.1], "reactions": [{"equation": "C₅H₄N* + H₂ → pyridine + H*", "vibrations": "calculated", "log10_reverse_rate_constant_per_second": {"r²SCAN+rVV10": [-1.0, 1.8, 3.7, 5.1], "rev-vdW-DF2": [-2.1, 0.9, 2.9, 4.4], "optB88-vdW": [-3.6, -0.4, 1.9, 3.5], "spread": [2.6, 2.2, 1.8, 1.6]}, "desorption_of_its_by_product": {"log10_prefactor_per_second_at_250_C": 17.4, "arrhenius_activation_energy_eV_at_250_C": {"r²SCAN+rVV10": 0.58, "optB88-vdW": 0.6}, "log10_rate_constant_per_second": {"r²SCAN+rVV10": [10.4, 11.7, 12.6, "at once"], "rev-vdW-DF2": [12.6, "at once", "at once", "at once"], "optB88-vdW": [10.1, 11.5, 12.5, 13.1], "spread": [2.5, null, null, null]}}, "log10_chance_that_a_colliding_molecule_reacts_before_it_leaves": {"r²SCAN+rVV10": [-10.1, -8.6, -7.5, -6.7], "rev-vdW-DF2": [-11.8, -9.9, -8.7, -7.7], "optB88-vdW": [-12.9, -10.8, -9.4, -8.4], "spread": [2.8, 2.2, 1.9, 1.7]}, "log10_rate_per_site_per_second": {"r²SCAN+rVV10": [-4.8, -3.4, -2.3, -1.6], "rev-vdW-DF2": [-6.6, -4.7, -3.5, -2.6], "optB88-vdW": [-7.6, -5.6, -4.2, -3.2], "spread": [2.8, 2.2, 1.9, 1.6]}}]}, "notes_on_the_results": {"doubts": ["No bound state of the whole molecule was found."]}, "run_times": ["r²SCAN+rVV10 relaxation, with the learned potential PET-MAD choosing the steps, 6 runs (169 to 180 atoms): 234 to 1,095 s each on 16 vCPUs (AMD EPYC).", "r²SCAN+rVV10 single point, with a search for lower electronic states, 12 runs (169 to 180 atoms): 1,025 to 2,815 s each on 16 vCPUs (AMD EPYC, Intel Xeon).", "r²SCAN+rVV10 relaxation of a molecule in the DFT code, with the learned potential PET-MAD choosing the steps, 2 runs (2 to 11 atoms): 15 to 51 s each on 8 vCPUs (AMD EPYC, Intel Xeon).", "r²SCAN+rVV10 single point of a molecule in the DFT code, with a search for lower electronic states, 2 runs (2 to 11 atoms): 15 to 50 s each on 8 vCPUs (AMD EPYC, Intel Xeon).", "search for the step's paths with the learned potential PET-MAD and D3(BJ) (180 atoms): 8,443 s on 32 vCPUs (AMD EPYC).", "r²SCAN+rVV10 search for saddles and their ends in the DFT code, with the learned potential PET-MAD choosing the steps (180 atoms): 6,527 s on 16 vCPUs (AMD EPYC).", "anneals by molecular dynamics, and relaxations with a learned potential, and not DFT (169 atoms): 64 s on one shared H100.", "rev-vdW-DF2 single point of a molecule in the DFT code, with a search for lower electronic states, 2 runs (2 to 11 atoms): 9 to 28 s each on 8 vCPUs (AMD EPYC).", "optB88-vdW single point of a molecule in the DFT code, with a search for lower electronic states, 2 runs (2 to 11 atoms): 10 to 28 s each on 8 vCPUs (AMD EPYC).", "RPBE single point of a molecule in the DFT code, with a search for lower electronic states, 2 runs (2 to 11 atoms): 5 to 16 s each on 8 vCPUs (AMD EPYC).", "rev-vdW-DF2 single point, with a search for lower electronic states (178 atoms): 962 s on 16 vCPUs (AMD EPYC).", "optB88-vdW single point, with a search for lower electronic states (178 atoms): 884 s on 16 vCPUs (AMD EPYC).", "RPBE single point, with a search for lower electronic states (178 atoms): 914 s on 16 vCPUs (AMD EPYC).", "rev-vdW-DF2 single points on 6 structures in the DFT code, with a search for lower electronic states (180 atoms): 3,944 s on 16 vCPUs (AMD EPYC).", "optB88-vdW single points on 6 structures in the DFT code, with a search for lower electronic states (180 atoms): 4,691 s on 16 vCPUs (AMD EPYC).", "RPBE single points on 6 structures in the DFT code, with a search for lower electronic states (180 atoms): 5,193 s on 16 vCPUs (AMD EPYC).", "r²SCAN+rVV10 force constants by finite differences in the DFT code, 4 runs (169 to 180 atoms): 263 to 3,931 s each on 16 vCPUs (AMD EPYC).", "r²SCAN+rVV10 force constants by finite differences in the DFT code, 2 runs (2 to 11 atoms): 29 to 303 s each on 8 vCPUs (AMD EPYC)."]}